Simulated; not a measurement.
{"formula": "GeSi7O16", "space_group": "P3_121", "property": "relaxed structure and formation energy", "method": {"name": "r²SCAN", "program": "dft", "known_error": "On oxides and halides in our tests, it missed measured formation enthalpies by 0.07 eV per atom and volumes by 1% on average. Its competing phases and elements may have used one too. Put on one zero, their energies agreed within 0.13 meV per atom in nine of ten, but about one magnetic run in fifty ended in another state."}, "notes": ["A learned potential took the relaxation's first steps, and DFT finished it. No distortion of lower symmetry was looked for, except any that an order of spins or orbitals brings, so the crystal may be unstable against one.", "The hull is built from a list of measured and predicted phases of these elements, in the same method. Most of those were relaxed by a learned potential and then loosely by DFT, which in a few left the potential's cell as it was.", "A label such as Si1 counts that element's sites, in the structure's order.", "The formation energy is relative to diamond Ge, diamond Si and O₂ molecules.", "Our list of phases has no other structure of this formula, so none was compared.", "The gap in r²SCAN is typically 20 to 30% too narrow, by our tests."], "caution": "Some of these results are doubtful; see the notes after them.", "structure": {"cell": {"a": 9.863, "c": 10.869}, "sites": [["Ge", "3a", 0.2342, 0, "1/3"], ["Si", "3a", 0.7353, 0, "1/3"], ["Si", "3b", 0.236, 0, "5/6"], ["Si", "3b", 0.7286, 0, "5/6"], ["Si", "6c", 0.2319, 0.5015, 0.3364], ["Si", "6c", 0.2345, 0.501, 0.8372], ["O", "6c", 0.0569, 0.8515, 0.28], ["O", "6c", 0.0657, 0.3689, 0.7857], ["O", "6c", 0.0721, 0.3667, 0.2747], ["O", "6c", 0.0735, 0.8663, 0.7739], ["O", "6c", 0.1336, 0.7057, 0.6092], ["O", "6c", 0.1417, 0.7081, 0.1136], ["O", "6c", 0.2057, 0.6379, 0.3937], ["O", "6c", 0.2106, 0.6373, 0.8961]], "relaxed_in": "r²SCAN", "before_relaxation": {"source": "an ordered model of a disordered alloy, made by putting other elements into a structure from the Materials Project or the Crystallography Open Database and relaxing it with the learned potential PET-OMat", "space_group": "P3_121", "cell": {"a": 10.03, "c": 11.063}, "sites": [["Ge", "3a", 0.2366, 0, "1/3"], ["Si", "3a", 0.738, 0, "1/3"], ["Si", "3b", 0.2393, 0, "5/6"], ["Si", "3b", 0.7304, 0, "5/6"], ["Si", "6c", 0.2351, 0.5022, 0.3362], ["Si", "6c", 0.237, 0.5003, 0.837], ["O", "6c", 0.0608, 0.8544, 0.2776], ["O", "6c", 0.0697, 0.3725, 0.7833], ["O", "6c", 0.0778, 0.3717, 0.2712], ["O", "6c", 0.0796, 0.8711, 0.77], ["O", "6c", 0.128, 0.7056, 0.6049], ["O", "6c", 0.1382, 0.7084, 0.1106], ["O", "6c", 0.2069, 0.6345, 0.3963], ["O", "6c", 0.2114, 0.6323, 0.8996]]}}, "values": {"formation_energy_eV_per_atom": -2.858, "energy_above_hull_meV_per_atom": 13, "cohesive_energy_eV_per_atom": 6.28, "band_gap_eV": 6.07, "density_g_per_cm3": 2.86, "volume_Å3_per_atom": 12.72, "magnetic_order": "none", "dimensions_of_bonding": 3, "is_polar": false, "nearest_neighbours_Å": {"Si–O": 1.61, "Ge–O": 1.73}, "neighbours": {"Ge": "4 O at 1.73 Å [GeO₄ tetrahedron]", "Si1, Si2, Si3, Si4 and Si5": "4 O at 1.61 to 1.62 Å [SiO₄ tetrahedron, angles 106 to 112°]", "O1 and O2": "1 Si at 1.62 Å and 1 Ge at 1.73 Å (Si–O–Ge 136°)", "O3, O4, O5, O6, O7 and O8": "2 Si at 1.61 to 1.62 Å (141 to 145° apart)"}, "shortest_distances_of_other_pairs_Å": {"Si–Si": 3.05, "Ge–Si": 3.1}, "lowest_mixture_of_other_formulas": [{"formula": "SiO2", "space_group": "P3_221", "share_of_atoms": 0.875, "formation_energy_eV_per_atom": -3.021, "structure_is_from": "the Materials Project"}, {"formula": "GeO2", "space_group": "P4_2/mnm", "share_of_atoms": 0.125, "formation_energy_eV_per_atom": -1.818, "structure_is_from": "the Materials Project"}], "energy_above_that_mixture_meV_per_atom": 13}, "notes_on_the_results": {"notes": ["Through its 4 O, Ge shares corners with 4 Si. Through their 4 O, Si1, Si2 and Si4 each share corners with 4 Si (Si–O–Si 141 to 145°). Through its 4 O, Si3 shares corners with 2 Ge and 2 Si (Si–O–Si 141°). Through its 4 O, Si5 shares corners with 1 Ge and 3 Si (Si–O–Si 141 to 144°).", "No moments survive from a start with parallel spins.", "Whether the band gap is direct is left open, since the calculated cell is nearly 8 copies of a smaller one, whose bands it folds together."]}, "run_times": {"relaxation_and_ground_state": ["The learned potential PET-MAD, first guess at the structure, which DFT may not use (72 atoms): 26 s on 4 vCPUs (AMD EPYC).", "r²SCAN single point, 2 runs (72 atoms): 19 s (4×4×4 k-mesh) and 21 s (18 k-points, spin-polarised) on 16 vCPUs (AMD EPYC).", "r²SCAN relaxation (72 atoms, 18 k-points, 5 steps): 18 s on 16 vCPUs (AMD EPYC).", "r²SCAN single point with band energies, 2 runs (72 atoms, 18 k-points): 19 s (bands at 15 k-points) and 21 s (bands at 14 k-points) on 16 vCPUs (AMD EPYC).", "Together these used 28 vCPU-minutes."]}}